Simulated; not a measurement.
{"formula": "Na3BiCd2O6", "space_group": "C2/m", "property": "Bader charges", "method": {"name": "r²SCAN, with Bader's analysis of the density", "program": "our DFT code", "known_error": "In our tests on over 100 crystals, our DFT code's and VASP's mean charges of an element differed by 0.01 e in the median, and by about 0.3 e at most, in perchlorates, where our DFT code's match a calculation with all the electrons."}, "notes": ["A Bader charge is not an oxidation state: in a salt it's usually smaller, and in an alloy it also counts how the atoms share the space.", "Our own script averages the atoms' charges, and gives any maximum of the density on a bond between two like atoms of a non-metal or metalloid to those atoms.", "The values leave out spin–orbit coupling.", "The remaining notes are on the crystal's structure and ground state.", "The gap of an oxide of Zn, Cd, In or tetravalent Sn in r²SCAN is often half the real one."], "structure": {"cell": {"a": 5.765, "b": 9.954, "c": 5.785, "beta": 109.75}, "sites": [["Na", "2a", 0, 0, 0], ["Na", "4g", 0, 0.3294, 0], ["Bi", "2d", 0, 0.5, 0.5], ["Cd", "4h", 0, 0.1666, 0.5], ["O", "4i", 0.268, 0, 0.718], ["O", "8j", 0.2274, 0.3465, 0.7234]], "relaxed_in": "r²SCAN", "starting_structure": "a calculated one from the Alexandria database"}, "values": {"mean_charges_e": {"Na": 0.87, "Bi": 2.49, "Cd": 1.24, "O": -1.26}, "mean_basin_volumes_Å3": {"Na": 8.2, "Bi": 12.7, "Cd": 14.6, "O": 15.0}}, "ground_state": {"method": "r²SCAN", "program": "our DFT code", "energy_above_hull_meV_per_atom": 0, "magnetic_order": "none"}, "run_times": {"this_property": ["Our DFT code, r²SCAN single point with Bader charges (12 atoms, 256 k-points): 35 s on 4 vCPUs (Intel Xeon)."]}}